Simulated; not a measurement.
{"material": "amorphous La₆₆Ba₃₄ oxide", "nominal_atomic_percent": {"Ba": 14.59, "La": 28.33, "O": 57.08}, "how_its_cells_were_made": "The learned potential PET-MAD-S 1.6 cooled 6 melts of about 99 atoms (starting temperature 4000 to 4200 K) at 88 to 93 K/ps, with its pressure corrected to DFT's, to 45% of their starting temperature, and then to 300 K in a few ps. VASP, in r²SCAN+rVV10 without spin, then relaxed each glass's atoms and volume at 0 K. Springs kept the hot anions from pairing. So fast a quench leaves more disorder than a real glass has, and the composition may really crystallise or unmix.", "cells": 6, "density": {"method": "The volume that VASP's r²SCAN+rVV10 gave after the learned potential's quench.", "known_error": "It was 4% from the measured density (root mean square) in 45 oxide glasses and dense films.", "g_per_cm3": 5.76}, "thermal_conductivity": {"method": "Calculated by the harmonic theory of Allen and Feldman, in r²SCAN+rVV10 without spin, by our plane-wave PAW DFT code. That relaxed each cell's atoms again at its volume, to 0.003 eV/Å, and found its force constants by perturbation theory, at 500 eV and Γ. They were interpolated to 4×4×4 wavevectors, with the long-ranged forces of the Born charges. A mode's diffusivity sums its couplings to the others by the heat flux, and we gave that sum's delta function a Gaussian's standard deviation of 0.68 to 0.71 meV, which is four spacings of the lower half of the modes. The modes have Bose–Einstein statistics, and the structure is frozen at every temperature. Anharmonicity, the long free paths of sound waves, any electrons' heat and a film's interfaces are left out.", "known_error": "It usually reads low, and it failed its check on films. For about 55 bulk oxide glasses at room temperature, it gave a median 0.8 of the measured value, and 0.65 to 1.1 for eight in ten. About a quarter of those were measured as diffusivities, which we multiplied by our own heat capacities. For 19 oxide and nitride films the median was 0.8 too, but that range was 0.5 to 1.6, and it predicted the changes between one laboratory's films no better than assuming none. In–Zn and In–Ga–Zn oxides read 0.45 to 0.75, and no oxide of Hf or Zr could be checked. Other temperatures are nearly unchecked, and the cold values can be much lower still, as Si₃N₄'s was at 100 K.", "numerical_tests": "In tests on three to fourteen oxide cells each, other k-points, a higher cutoff or HSE06 moved the value at 300 K by under 2%. Twice the atoms moved Al₂O₃'s by 2%, and SiO₂'s by −1 ± 8%. VASP's force constants, with our own sum, agreed within 3% in two cells.", "cautions": ["Some of these results are doubtful; see the notes after them."], "at_300_k_w_per_m_k": 0.607, "its_standard_error_over_the_cells": 0.004, "by_cell_at_300_k_w_per_m_k": {"1": 0.614, "2": 0.595, "3": 0.617, "4": 0.607, "5": 0.613, "6": 0.596}, "thermal_diffusivity_at_300_k_mm2_per_s": 0.328, "by_temperature_w_per_m_k": {"100 K": 0.395, "150 K": 0.493, "200 K": 0.55, "250 K": 0.585, "300 K": 0.607, "400 K": 0.632, "500 K": 0.644, "600 K": 0.651}, "notes_on_the_results": {"cautions": ["In cells 2, 4 and 6, the Bragg reflections are near or over our limit for a glass, so there may be some crystalline order.", "In cell 5, some interpolated modes away from Γ are imaginary, and are left out."]}}, "minimum_thermal_conductivity": {"method": "Cahill and Pohl's formula, for comparison, with the speeds of sound from Voigt's averages of VASP's r²SCAN+rVV10 elastic constants. For those a learned potential proposed how the ions follow a strain.", "known_error": "For about 75 oxides and nitrides, the value at 300 K was a median 1.0 times the measured one, and 0.7 to 1.6 for eight in ten. Such cells' Young's moduli average about a fifth under the measured ones, so the speeds are probably a tenth low.", "longitudinal_and_transverse_speeds_km_per_s": [3.77, 1.88], "at_300_k_w_per_m_k": 0.55, "at_high_temperature_w_per_m_k": 0.57}, "thermodynamics": {"method": "Our harmonic sums over the same r²SCAN+rVV10 modes of our DFT code, at constant volume.", "known_error": "They weren't checked against measurements. They leave out anharmonicity, expansion, the glass transition and the configurational entropy.", "heat_capacity_j_per_g_k": {"100 K": 0.184, "150 K": 0.246, "200 K": 0.283, "250 K": 0.307, "300 K": 0.321, "400 K": 0.338, "500 K": 0.347, "600 K": 0.352}, "vibrational_entropy_at_300_k_j_per_k_and_mole_of_atoms": 29.9, "zero_point_energy_mev_per_atom": 42.5}, "vibrations": {"method": "Our sums over the same harmonic r²SCAN+rVV10 modes and Allen–Feldman diffusivities of our DFT code, with the cells pooled. A participation ratio is 1 where all atoms share a mode's energy equally.", "known_error": "They weren't checked against measurements. In four cells of various glasses, VASP's wavenumbers agreed within about 5 cm⁻¹ (root mean square). So small a cell describes the lowest band poorly, and overstates a localised mode's participation ratio.", "columns": ["per cent of the modes", "their mean diffusivity in mm²/s", "per cent of the conductivity at 300 K", "their mean participation ratio at Γ", "per cent of the infrared intensity at Γ, by the Born charges of every cell"], "by_wavenumber_per_cm": {"0 to 50": [5.6, 0.612, 11.8, 0.25, 0.5], "50 to 100": [15.9, 0.441, 24.0, 0.29, 1.8], "100 to 150": [14.3, 0.366, 17.5, 0.34, 4.7], "150 to 200": [12.3, 0.249, 10.0, 0.37, 12.3], "200 to 250": [11.0, 0.249, 8.6, 0.35, 24.3], "250 to 300": [11.7, 0.288, 10.1, 0.33, 29.2], "300 to 350": [10.4, 0.271, 8.0, 0.3, 16.5], "350 to 400": [5.7, 0.221, 3.3, 0.26, 5.9], "400 to 450": [3.2, 0.214, 1.7, 0.24, 1.5], "450 to 500": [4.2, 0.258, 2.5, 0.29, 1.4], "500 to 550": [4.3, 0.245, 2.2, 0.21, 1.5], "550 to 600": [1.4, 0.11, 0.3, 0.11, 0.4]}}, "dielectric_response": {"method": "Perturbation theory in r²SCAN+rVV10 by our DFT code, on a shifted 2×2×2 mesh, with the ions' part from the harmonic modes at Γ. One soft mode can dominate that part in a cell, so these are medians over every cell.", "known_error": "These weren't themselves checked against measurements. In 356 oxide cells both constants were a median 2% above those of a method in VASP, whose static constant erred by about 25% against measured oxides. That one was 1.6 to 1.8 times too high for five of nine films with much La or Zr, and only 0.4 to 0.6 of the four highest measured constants, those of Nb₂O₅, SrTa₂O₆, LaLuO₃ and a bismuth borate.", "electronic_dielectric_constant": 4.01, "static_dielectric_constant": 23.7, "mean_born_charges_e": {"Ba": 2.66, "La": 3.9, "O": -2.61}}, "run_times": ["r²SCAN+rVV10 relaxation, perturbation theory with a field and Allen–Feldman sums in our DFT code, 6 runs (98 to 100 atoms): 654 to 1,958 s each on 16 vCPUs (AMD EPYC)."]}